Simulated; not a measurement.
{"formula": "C9H8O2S", "space_group": "P2_1", "property": "effective masses", "method": {"name": "r²SCAN+rVV10 without spin–orbit coupling or phonons, as the bare bands' conductivity masses, averaged over each edge's carriers at 300 K", "program": "The DFT code and BoltzTraP2 26.3.1"}, "notes": ["A carrier's mass is the harmonic mean over directions.", "The distance to the next band is the least at one k-point, among the states within 0.1 eV of the edge.", "Coordinates of k are in the reciprocal axes of the conventional cell.", "The remaining notes are on the crystal's structure and ground state.", "In a crystal of molecules, the gap in r²SCAN+rVV10 was typically 35 to 45% narrower than by G₀W₀ in our tests."], "values": {"electron_mass_mₑ": 3.7, "electron_masses_by_direction_mₑ": {"at 6° from a": 1.7, "at 6° from the normal to the ab plane": 7.4, "along b": 11}, "electron_density_of_states_mass_mₑ": 4.2, "effective_density_of_conduction_states_at_300_K_per_cm3": 2.1e+20, "conduction_bottom_at": "zone-boundary point k = (0.5, 0, −0.5)", "distance_to_the_next_conduction_band_eV": 0.0, "hole_mass_mₑ": 4.7, "hole_masses_by_direction_mₑ": {"along b": 2.1, "at 5° from c": 8.5, "at 5° from the normal to the bc plane": 21}, "hole_density_of_states_mass_mₑ": 5.5, "effective_density_of_valence_states_at_300_K_per_cm3": 3.2e+20, "valence_top_at": "zone-boundary point k = (0, 0, 0.5)", "distance_to_the_next_valence_band_eV": 0.15}, "structure": {"cell": {"a": 5.947, "b": 9.203, "c": 7.728, "beta": 108.58}, "sites": [["C", "2a", 0.0356, 0, 0.4929], ["C", "2a", 0.0626, 0.7053, 0.1723], ["C", "2a", 0.1102, 0.1794, 0.2881], ["C", "2a", 0.1218, 0.6552, 0.8307], ["C", "2a", 0.1865, 0.0987, 0.4504], ["C", "2a", 0.1931, 0.4787, 0.6253], ["C", "2a", 0.2648, 0.283, 0.2508], ["C", "2a", 0.2714, 0.5558, 0.7881], ["C", "2a", 0.3977, 0.3716, 0.2215], ["H", "2a", 0.0778, 0.588, 0.1908], ["H", "2a", 0.0966, 0.9398, 0.62], ["H", "2a", 0.1214, 0.2374, 0.8922], ["H", "2a", 0.139, 0.7622, 0.3017], ["H", "2a", 0.3107, 0.4014, 0.5925], ["H", "2a", 0.3638, 0.1168, 0.5434], ["H", "2a", 0.4494, 0.54, 0.8808], ["H", "2a", 0.5075, 0.4513, 0.1879], ["O", "2a", 0.2045, 0.9093, 0.9926], ["O", "2a", 0.4765, 0.7051, 0.1268], ["S", "2a", 0.2369, 0.7559, 0.0362]], "relaxed_in": "r²SCAN+rVV10", "starting_structure": "a measured one from the Crystallography Open Database"}, "ground_state": {"method": "r²SCAN+rVV10", "program": "dft", "energy_above_hull_meV_per_atom": 309, "magnetic_order": "none"}, "notes_on_the_results": {"notes": ["The remaining notes are on the crystal's structure and ground state.", "Its volume ends 8% smaller than in the measured structure from which it began. The calculation leaves out thermal and zero-point expansion."], "on_the_method": {"known_error": "We have no test on crystals of molecules or on bands as narrow as its electrons' and holes', whose masses depend strongly on the functional, and whose real carriers often hop as small polarons."}}, "run_times": {"this_property": ["r²SCAN+rVV10 single point with band energies, 5 runs (40 atoms, 24 k-points): from 16 s (bands at 52 k-points) to 71 s (bands at 289 k-points) on 16 vCPUs (AMD EPYC), summing to 3.5 min.", "BoltzTraP2, band interpolation and Boltzmann transport (40 atoms, 4 bands, 493 irreducible k-points): 4 s on 4 vCPUs (Intel Xeon).", "Together these used 56 vCPU-minutes."]}}